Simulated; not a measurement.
{"formula": "SrCa(CO3)2", "space_group": "Pmc2_1", "property": "Seebeck coefficient against doping and temperature", "of": {"carriers": "holes"}, "method": {"name": "Boltzmann equation at a constant relaxation time, on HSE06's bands with spin–orbit coupling, as our own script fitted them to its levels and r²SCAN's", "program": "The DFT code and BoltzTraP2 26.3.1", "known_error": "In our only tests with gaps over 1 eV in r²SCAN, on three oxides and TiCoSb, whose gaps reach 2.2 eV, it fell short of all 14 measured coefficients, typically by a third."}, "notes": ["BoltzTraP2 interpolated the bands from 123 k-points that symmetry leaves distinct, and misses further points near the edges by about 1 meV.", "Each mass is that of one parabolic band with as many holes and the same conductivity or Seebeck coefficient.", "The values without an axis are for grains of all orientations side by side.", "While one sign of carrier conducts, the coefficient depends on how the relaxation time changes with energy, and not on its length. The second set of values has scattering in proportion to the density of states, which in doped crystals missed measurements by more, nearly always falling short, and sometimes had the wrong sign.", "Doping only moves the Fermi level in the static crystal's bands, which is crude at 10²¹ per cm³. Phonon drag and polarons are left out, and whether the crystal can be so doped or so heated isn't calculated.", "The remaining notes are on the crystal's structure and ground state.", "The gap in r²SCAN is typically 20 to 30% too narrow, by our tests."], "caution": "Some of these results are doubtful; see the notes after them.", "structure": {"cell": {"a": 5.246, "b": 6.393, "c": 7.343}, "sites": [["Sr", "2a", 0, 0.1115, 0], ["Ca", "2b", 0.5, 0.4823, 0.2947], ["C", "2a", 0, 0.4139, 0.5835], ["C", "2b", 0.5, 0.0383, 0.3222], ["O", "2a", 0, 0.2436, 0.6702], ["O", "2b", 0.5, 0.1504, 0.881], ["O", "4c", 0.211, 0.4923, 0.041], ["O", "4c", 0.2884, 0.1372, 0.2967]], "relaxed_in": "r²SCAN", "starting_structure": "a calculated one from the Materials Project"}, "values": {"net_doping_per_cm3": [1e+18, 1e+19, 1e+20, 1e+21], "seebeck_coefficient_microvolt_per_K": {"300 K": [736, 538, 340, 150], "600 K": [797, 598, 400, 202], "900 K": [824, 626, 427, 228]}, "seebeck_coefficient_with_scattering_by_density_of_states_microvolt_per_K": {"300 K": [701, 503, 306, 123], "600 K": [777, 578, 380, 187], "900 K": [810, 612, 413, 216]}, "seebeck_coefficient_by_axis_microvolt_per_K": {"a": {"300 K": [739, 541, 343, 154], "600 K": [802, 604, 405, 207], "900 K": [825, 627, 428, 228]}, "b": {"300 K": [732, 534, 336, 136], "600 K": [780, 582, 383, 183], "900 K": [823, 625, 426, 230]}, "c": {"300 K": [717, 518, 320, 127], "600 K": [773, 575, 377, 179], "900 K": [814, 615, 417, 221]}}, "conductivity_over_relaxation_time_1e18_per_ohm_m_s": {"300 K": [0.0065, 0.065, 0.65, 6.3], "600 K": [0.0056, 0.056, 0.56, 5.4], "900 K": [0.0048, 0.048, 0.48, 4.6]}, "conductivity_over_relaxation_time_by_axis_1e18_per_ohm_m_s": {"a": {"300 K": [0.015, 0.15, 1.5, 14], "600 K": [0.013, 0.13, 1.3, 13], "900 K": [0.012, 0.12, 1.2, 11]}, "b": {"300 K": [0.003, 0.03, 0.3, 2.9], "600 K": [0.0024, 0.024, 0.23, 2.2], "900 K": [0.0019, 0.019, 0.19, 1.8]}, "c": {"300 K": [0.0016, 0.016, 0.16, 1.4], "600 K": [0.0012, 0.012, 0.12, 1.0], "900 K": [0.00092, 0.0092, 0.091, 0.84]}}, "fermi_level_below_the_valence_band_top_eV": {"300 K": [-0.16, -0.1, -0.04, 0.04], "600 K": [-0.37, -0.25, -0.13, 0.0], "900 K": [-0.6, -0.42, -0.24, -0.05]}, "conductivity_mass_in_electron_masses": {"300 K": [4.3, 4.3, 4.3, 4.5], "600 K": [5.0, 5.0, 5.0, 5.2], "900 K": [5.8, 5.8, 5.9, 6.1]}, "seebeck_mass_in_electron_masses": {"300 K": [6.6, 6.6, 6.5, 6.1], "600 K": [5.2, 5.2, 5.2, 4.9], "900 K": [4.3, 4.3, 4.3, 4.1]}, "highest_power_factor_over_relaxation_time_1e10_W_per_m_K2_s": {"300 K": 14, "600 K": 22, "900 K": 24}, "doping_at_that_power_factor_per_cm3": {"300 K": 8e+20, "600 K": 1e+21, "900 K": 1e+21}, "seebeck_coefficient_at_that_power_factor_microvolt_per_K": {"300 K": 165, "600 K": 202, "900 K": 228}, "gap_of_these_bands_eV": 6.78}, "ground_state": {"method": "r²SCAN", "program": "dft", "energy_above_hull_meV_per_atom": 3, "magnetic_order": "none"}, "notes_on_the_results": {"notes": ["The bands are r²SCAN's, corrected by a fit to HSE06's own levels at 39 k-points. Near the edges the fit misses a point that is left out of it by about 3 meV, on average.", "The bands have a gap of 6.78 eV, against a gap of 5.49 eV in r²SCAN with spin–orbit coupling.", "Within 0.3 eV of their top, the valence bands have maxima at the zone-boundary point k = (0, 0.5, 0) (one valley), at the zone-boundary point k = (0, 0.5, 0.5) (one valley, 0.05 eV lower) and at Γ (one valley, 0.23 eV lower). Here k is in the reciprocal axes of the conventional cell. Valleys with a barrier of under 15 meV between them count as one.", "The highest power factor is sought among the dopings of 10¹⁷ to 10²¹ per cm³ that give the coefficient the carriers' own sign, and leave the Fermi level within 0.5 eV of the gap. At 600 and 900 K it is still rising at one of those limits."]}, "run_times": {"this_property": ["r²SCAN+SOC single point with band energies, 5 runs (20 atoms, 54 k-points): from 14 s (bands at 4 k-points) to 71 s (bands at 95 k-points) on 16 vCPUs (AMD EPYC), summing to 2.6 min.", "Gaussian-process model of a hybrid's correction to the bands, 3 runs: 1 to 2 s each on 4 vCPUs (Intel Xeon), summing to 4 s.", "HSE06+SOC single point with band energies, 2 runs (20 atoms, 16 k-points, light settings): 2.5 min (bands at 12 k-points) and 3.4 min (bands at 18 k-points) on 16 vCPUs (AMD EPYC).", "BoltzTraP2, band interpolation and Boltzmann transport (20 atoms, 24 bands, 123 irreducible k-points): 6 s on 4 vCPUs (AMD EPYC).", "BoltzTraP2, band interpolation and search for valleys (20 atoms, 24 bands, 123 irreducible k-points): 2 s on 4 vCPUs (Intel Xeon).", "Together these used 2.3 vCPU-hours."]}}